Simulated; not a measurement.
{"formula": "YScN2", "space_group": "P4/mmm", "property": "surface energy and band edges", "of": {"face": "(0 0 1)", "terminations": ["YN, with ScN at 2.36 Å beneath it as cut", "ScN, with YN at 2.36 Å beneath it as cut"]}, "method": {"name": "r²SCAN on a slab, with HSE06 for the band edges that are marked so", "program": "dft", "known_error": "In our tests on ten faces, ionisation energies were on average 0.4 eV off in HSE06 and 0.8 in r²SCAN, and up to 1.1 and 1.7 too low (MgO), and seven faces' affinities 0.3 and 0.4 eV off on average, and up to 0.9 and 1.2; the surface energy is untested."}, "notes": ["The cut breaks 9.0 Sc–N (2.35 Å) and 9.0 Y–N (2.35 Å) bonds per nm², for the two new faces together.", "The slab's two sides differ, so its energy and stress are their means, and any pair of numbers is in the order of the terminations.", "The slab is bare and stoichiometric. A learned potential (PET-OMat) chose its cut and starting positions, from which r²SCAN relaxed it, with its middle held. A reconstruction may have been missed."], "caution": "The crystal's structure or ground state is in some doubt; see the notes after the results.", "structure": {"cell": {"a": 3.34, "c": 4.71}, "sites": [["Y", "1a", 0, 0, 0], ["Sc", "1d", 0.5, 0.5, 0.5], ["N", "1b", 0, 0, 0.5], ["N", "1c", 0.5, 0.5, 0]], "relaxed_in": "r²SCAN", "starting_structure": "a calculated one from the Open Quantum Materials Database", "slab": {"atoms": 20, "thickness_A": 23.5, "surface_cell": {"a": 3.34, "b": 3.34, "gamma": 90.0}}}, "values": {"mean_surface_energy_J_per_m2": 1.19, "ionisation_energy_eV": [2.67, 4.34], "electron_affinity_eV": [2.25, 3.91], "ionisation_energy_hse06_eV": [2.97, 4.7], "electron_affinity_hse06_eV": [1.98, 3.71], "mean_tensile_surface_stress_averaged_over_directions_N_per_m": 2.7, "outer_atoms_move_out_from_slab_middle_A": [{"Y": -0.07, "N": -0.17}, {"Sc": -0.08, "N": -0.04}]}, "ground_state": {"method": "r²SCAN", "program": "dft", "energy_above_hull_meV_per_atom": 97, "magnetic_order": "none"}, "notes_on_the_results": {"notes": ["The remaining notes are on the crystal's structure and ground state.", "Another structure of this formula, one from the Materials Project in space group R-3m, lies 39 meV per atom below the crystal.", "In r²SCAN, a gap as narrow as this crystal's is often half the real one, or less."]}, "run_times": {"this_property": ["The learned potential PET-OMat, first guess at the structure, which DFT may not use (4 atoms): 7 s on 4 vCPUs (Intel Xeon).", "The learned potential PET-OMat, screening and relaxations of candidate slabs, 3 runs (at most 128 atoms): from 23 s (1 face) to 99 s (13 faces) on 16 vCPUs (Intel Xeon), summing to 2.5 min.", "r²SCAN relaxation in a fixed cell, 5 runs (cell with vacuum): from 8 s (20 atoms, 49 k-points, 4 steps) to 25 s (56 atoms, 20 k-points, 5 steps) on 16 vCPUs (AMD EPYC), summing to 75 s.", "r²SCAN relaxation in a fixed cell (12 atoms, 49 k-points, cell with vacuum, 4 steps): 20 s on 4 vCPUs (Intel Xeon).", "r²SCAN single point, 10 runs: from 7 s (4 atoms, 648 k-points) to 47 s (28 atoms, 36 k-points, cell with vacuum) on 4 vCPUs (Intel Xeon), summing to 3.4 min.", "r²SCAN single point, 3 runs (cell with vacuum): from 13 s (40 atoms, 30 k-points) to 23 s (56 atoms, 30 k-points) on 16 vCPUs (AMD EPYC), summing to 51 s.", "r²SCAN single point with band energies, 3 runs (cell with vacuum): from 11 s (20 atoms, 81 k-points, bands at 28 k-points) to 55 s (56 atoms, 30 k-points, bands at 22 k-points) on 16 vCPUs (AMD EPYC), summing to 93 s.", "r²SCAN single point with band energies, 2 runs (4 atoms, bands at 1 k-point): 5 s (256 k-points) and 6 s (432 k-points) on 4 vCPUs (Intel Xeon).", "HSE06 single point, 4 runs: from 7 s (4 atoms, 256 k-points) to 63 s (40 atoms, 12 k-points, cell with vacuum) on 16 vCPUs, summing to 1.8 min.", "Together these used 2.4 vCPU-hours.", "These runs were for 3 cuts of its faces together."]}}